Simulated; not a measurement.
{"formula": "Y4Rh2Zn5", "space_group": "P2/m", "property": "electric field gradients and quadrupole couplings", "method": {"name": "r²SCAN", "program": "dft", "known_error": "In our tests on 74 crystals, 83 quadrupole couplings of various elements lay typically 10% from the measured ones, and within 25% four times in five, though small ones can be far off."}, "notes": ["The gradients are for atoms at rest. Vzz is the tensor's principal value of largest size. A coupling is the size of eQVzz/h, for the isotope's tabulated quadrupole moment Q (Stone, IAEA, INDC(NDS)-0833, 2021). A site's number counts its element's sites in the structure's order."], "caution": "Some of these results are doubtful; see the notes after them.", "structure": {"cell": {"a": 6.983, "b": 3.662, "c": 9.011, "beta": 94.18}, "sites": [["Y", "2m", 0.2575, 0, 0.5532], ["Y", "2m", 0.3244, 0, 0.1355], ["Rh", "2n", 0.4344, 0.5, 0.3484], ["Zn", "1b", 0, 0.5, 0], ["Zn", "2n", 0.0555, 0.5, 0.3022], ["Zn", "2n", 0.293, 0.5, 0.8399]], "relaxed_in": "r²SCAN", "starting_structure": "a guess, made by putting other elements into a known structure and scaling its cell"}, "values": {"sites": {"Y1": {"Vzz_1e21_V_per_m2": -2.67, "asymmetry": 0.71}, "Y2": {"Vzz_1e21_V_per_m2": 6.14, "asymmetry": 0.65}, "Rh": {"Vzz_1e21_V_per_m2": 11.6, "asymmetry": 0.81}, "Zn1": {"Vzz_1e21_V_per_m2": 7.21, "asymmetry": 0.56, "Vzz_axis": "along b", "isotope": "67Zn", "quadrupole_coupling_size_MHz": 21.3, "highest_NQR_line_MHz": 6.05}, "Zn2": {"Vzz_1e21_V_per_m2": -5.7, "asymmetry": 0.72, "Vzz_axis": "along a (towards a neighbouring Rh)", "isotope": "67Zn", "quadrupole_coupling_size_MHz": 16.8, "highest_NQR_line_MHz": 4.66}, "Zn3": {"Vzz_1e21_V_per_m2": -5.49, "asymmetry": 0.96, "Vzz_axis": "at 19° to its shortest bond (to Zn)", "isotope": "67Zn", "quadrupole_coupling_size_MHz": 16.2, "highest_NQR_line_MHz": 4.31}}}, "ground_state": {"method": "r²SCAN", "program": "dft", "energy_above_hull_meV_per_atom": 131, "magnetic_order": "none"}, "notes_on_the_results": {"notes": ["At Y1, Y2 and Rh, a coarser mesh of k-points may change the gradient by up to a quarter, or by 0.04 × 10²¹ V/m² where it is small.", "Where the asymmetry is near 1, Vzz's sign and axis say little."]}, "run_times": {"this_property": ["r²SCAN single point with electric field gradients, 2 runs (11 atoms): 14 s (360 k-points) and 27 s (792 k-points) on 16 vCPUs (AMD EPYC)."]}}